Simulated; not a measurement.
{"title": "SiH₂Cl* → SiH₂* + Cl*, at the two atoms of one dimer (Ge–SiH₂Cl and Ge–Cl) on Si(001)-2×1, with its top layer of Ge", "sort": "decomposition of an adsorbed fragment", "process": "epitaxy on Si from the vapour, or its doping, pretreatment or contamination", "equation": "SiH₂Cl* → SiH₂* + Cl*", "surface": "Si(001)-2×1, with its top layer of Ge: rows of dimers, eight to a cell. It is clean but for the reacting site. The site is the two atoms of one dimer (Ge and Ge), of which the first bears SiH₂Cl and the second Cl. In the equation, * marks a group on the surface.", "series": [{"series": "decomposition of an adsorbed fragment, as the reaction changes (crystal: Si; face: (001)-2×1; cover of the other sites: none; site: the two atoms of one dimer; other atom's group: Cl; top layers: with its top layer of Ge)", "what_changes": "the reaction", "here": "SiH₂Cl* → SiH₂* + Cl*, at the two atoms of one dimer (Ge–SiH₂Cl and Ge–Cl)"}, {"series": "decomposition of an adsorbed fragment, as the top layers change (reaction: SiH₂Cl* → SiH₂* + Cl*; crystal: Si; face: (001)-2×1; cover of the other sites: none; site: the two atoms of one dimer; other atom's group: Cl)", "what_changes": "the top layers", "here": "with its top layer of Ge, at the two atoms of one dimer (Ge–SiH₂Cl and Ge–Cl)"}], "method": {"slab": "The slab has 7 atomic layers, and was built at the bulk's r²SCAN+rVV10 lattice constants. Its lowest two layers are held, as is the underside's ending of H. The top's reconstruction and cover were chosen, and weren't tested against others. For this record DFT relaxed all but the 64 held atoms of the slab's 149 (Ge₁₆Si₉₇H₃₄Cl₂), in a periodic cell of 15.37 by 15.37 Å at 90° (2.36 nm²) that is 25 Å high.", "dft": "Plane-wave PAW DFT in our DFT code, with a cutoff of 510 eV (around which the plane waves fade out), the single k-point (0.25, 0.25), Gaussian smearing of 0.02 eV and a dipole correction. Structures were converged on r²SCAN+rVV10's own forces, to 0.03 eV/Å unless a doubt says otherwise, by our optimiser, in which a learned potential only chooses the next point. Each energy is then a single point with a search for lower electronic states, magnetic ones included. The values in HSE06-D3(BJ), rev-vdW-DF2 and RPBE are such single points on r²SCAN+rVV10's structures, and not those methods' own minima or saddles. RPBE has no dispersion term, so can put a state that dispersion binds, as it does a large adsorbed molecule, far too high.", "search": "Paths were searched with the potential PET-MAD (PET-MAD-S 1.6, learned from r²SCAN without spin), with D3(BJ) added. From 13 choices of reacting atoms it relaxed 103 poses with the bonds half made, tried to climb from 16 of them to saddles, and drove the bonds from 10 other starts, and found 9 paths, repeats included. The choices were of these sorts: the group's Cl moves to a surface Ge atom that is two bonds from its site, and its Si atom bonds to a surface Ge atom that is bonded to its site; the group's Cl moves to a surface Ge atom that is two bonds from its site, and its Si atom bonds to a surface Ge atom that is two bonds from its site; the group's Cl moves to a surface Ge atom that is two bonds from its site, and its Si atom bonds to a surface Ge atom that is three or more bonds from its site; the group's Cl moves to a surface Ge atom that is three or more bonds from its site, and its Si atom bonds to a surface Ge atom that is bonded to its site; the group's Cl moves to a surface Ge atom that is three or more bonds from its site, and its Si atom bonds to a surface Ge atom that is two bonds from its site; the group's Cl moves to a surface Ge atom that is three or more bonds from its site, and its Si atom bonds to a surface Ge atom that is three or more bonds from its site. 3 of the lowest paths were then tried in DFT. The record gives one that runs downhill from the gas if there is one, and otherwise the lowest, preferring those without side reactions. Each saddle has a negative curvature in DFT, and was followed down on both sides. A lower path, or another reaction altogether, may exist.", "zero_point_terms": "They are harmonic, from the vibrations of 13 atoms at and around the reacting bonds, with all the others held. Each is for r²SCAN+rVV10's own states, and needn't suit a method whose value is between others.", "warnings": "The optimiser's points go through the program's interface for dynamics, which can warn of a trajectory's energy whenever the search jumps to an unrelated structure. A real change of electronic state at a given structure shows against its single point, and is then listed as a doubt."}, "known_errors": ["This sort of step missed our check against measurements. Against a barrier that we estimated from the measured lifetime of SiH₃ on Si(001) and an assumed prefactor, with zero-point terms added and the lowest of our mechanisms, r²SCAN+rVV10 was 0.34 eV too low (36% of its size). On the same structures the error was 0.34 eV (37%) in HSE06-D3(BJ), 0.53 eV (56%) in rev-vdW-DF2, 0.40 eV (43%) in RPBE.", "In 94 random steps of this kind, a second search with two to four times the tries found a path more than 0.1 eV lower, or one with no barrier, in 6, where barriers averaged 1.0 eV. Six slower ones hadn't ended, and neither search can find a mechanism that wasn't among its routes.", "On our structures, mostly of non-metals, VASP's single points repeated 133 of r²SCAN+rVV10's barriers to 0.008 eV on average (1% of their mean size), and 159 reaction energies to 0.012 eV (1%). A finer k-mesh moved such values by under 0.01 eV on average (under 1%), and by 0.17 eV at most.", "Energies are electronic ones, extrapolated to no smearing, with no zero-point, thermal or entropy terms and no spin–orbit coupling. They hold for this slab and coverage, and the slab's size wasn't varied for this case."], "reacting_bonds": {"site_and_mechanism": "the group's Cl moves to a surface Ge atom that is three or more bonds from its site, and its Si atom bonds to a surface Ge atom that is two bonds from its site", "bonds_to_form": ["Cl147–Ge10", "Si146–Ge15"], "bonds_to_break": ["Si146–Cl147"]}, "outcome": "One saddle was found on the path.", "values": [{"quantity": "barrier", "definition": "The energy of the saddle less that of the surface before the step.", "eV": {"r²SCAN+rVV10": 0.75, "HSE06-D3(BJ)": 0.77, "rev-vdW-DF2": 0.7, "RPBE": 0.93}, "agreement": "The slab's 3 methods with dispersion span 0.07 eV, or 9% of r²SCAN+rVV10's value.", "zero_point_term_to_add_eV": {"r²SCAN+rVV10": -0.02}}, {"quantity": "reverse barrier", "definition": "The energy of the saddle less that of the path's end.", "eV": {"r²SCAN+rVV10": 0.38, "HSE06-D3(BJ)": 0.34, "rev-vdW-DF2": 0.25, "RPBE": 0.38}, "agreement": "The slab's 3 methods with dispersion span 0.13 eV, or 34% of r²SCAN+rVV10's value.", "zero_point_term_to_add_eV": {"r²SCAN+rVV10": -0.01}}, {"quantity": "reaction energy", "definition": "The energy of the path's end less that of the surface before the step. It's negative where the step releases energy. The product is the minimum in which this path ends, and may not be the lowest.", "eV": {"r²SCAN+rVV10": 0.37, "HSE06-D3(BJ)": 0.42, "rev-vdW-DF2": 0.45, "RPBE": 0.55}, "agreement": "The slab's 3 methods with dispersion agree on the sign, and span 0.08 eV, or 22% of r²SCAN+rVV10's value. RPBE, without dispersion, has the same sign as r²SCAN+rVV10.", "zero_point_term_to_add_eV": {"r²SCAN+rVV10": -0.01}}, {"quantity": "reaction energy to the lowest product found", "definition": "The same equation's energy, to the lowest product of a separate search over sites and conformers, which a learned potential proposed and DFT relaxed. No path to that product was calculated. This case's series take this value. Its route or site, before it relaxed: the group's Cl moves to a surface Ge atom that is three or more bonds from its site, and its Si atom bonds to a surface Ge atom that is two bonds from its site. In it Ge7 is bonded to Si23, Si146, Si19 and Ge8; Ge8 is bonded to Cl147, Si24, Si20 and Ge7; Si146 is bonded to H148, H149, Ge11 and Ge7; Cl147 is bonded to Ge8.", "eV": {"r²SCAN+rVV10": -0.02, "HSE06-D3(BJ)": -0.01, "rev-vdW-DF2": 0.11, "RPBE": 0.14}, "agreement": "The slab's 3 methods with dispersion lie on both sides of zero, and span 0.13 eV."}], "rate_constants": {"about": "log₁₀ of rates in s⁻¹ over one saddle at one site, by harmonic transition-state theory. Each takes its method's energies, and r²SCAN+rVV10's quantum vibrations of the atoms that the zero-point terms cover, with those under 50 cm⁻¹ raised to that. The spread is that of the methods with dispersion. It isn't the whole error, since tunnelling, other paths, anharmonic motion and the other atoms' entropy are left out. None is given where a barrier is too low for the theory, or from a molecule that the method binds by under 3kT. They haven't been checked against measurements, and aren't rates of growth or etching.", "tables": [{"of": "From the surface before the step over the saddle.", "rates": [{"celsius": 400, "log10_per_second": {"r²SCAN+rVV10": 6.2, "HSE06-D3(BJ)": 6.1, "rev-vdW-DF2": 6.6, "RPBE": 4.8}, "spread_in_decades": 0.5}, {"celsius": 600, "log10_per_second": {"r²SCAN+rVV10": 7.5, "HSE06-D3(BJ)": 7.4, "rev-vdW-DF2": 7.8, "RPBE": 6.4}, "spread_in_decades": 0.4}, {"celsius": 800, "log10_per_second": {"r²SCAN+rVV10": 8.3, "HSE06-D3(BJ)": 8.2, "rev-vdW-DF2": 8.5, "RPBE": 7.4}, "spread_in_decades": 0.3}, {"celsius": 1000, "log10_per_second": {"r²SCAN+rVV10": 8.8, "HSE06-D3(BJ)": 8.8, "rev-vdW-DF2": 9.0, "RPBE": 8.1}, "spread_in_decades": 0.2}]}, {"of": "Backwards from the path's end over the saddle.", "rates": [{"celsius": 400, "log10_per_second": {"r²SCAN+rVV10": 9.6, "HSE06-D3(BJ)": 9.8, "rev-vdW-DF2": 10.5, "RPBE": 9.5}, "spread_in_decades": 0.9}, {"celsius": 600, "log10_per_second": {"r²SCAN+rVV10": 10.2, "HSE06-D3(BJ)": 10.4, "rev-vdW-DF2": 10.9, "RPBE": 10.2}, "spread_in_decades": 0.7}, {"celsius": 800, "log10_per_second": {"r²SCAN+rVV10": 10.6, "HSE06-D3(BJ)": 10.8, "rev-vdW-DF2": 11.2, "RPBE": 10.6}, "spread_in_decades": 0.6}, {"celsius": 1000, "log10_per_second": {"r²SCAN+rVV10": 10.9, "HSE06-D3(BJ)": 11.0, "rev-vdW-DF2": 11.4, "RPBE": 10.9}, "spread_in_decades": 0.5}]}]}, "notes": ["The search met a form of the surface 0.03 eV below the one that it began from, and energies count from the lower. A state that doesn't share that form may be too high by about as much."], "states": {"about": "All of these are r²SCAN+rVV10's, unless a key names another method. An atom's number is its place in the cell, and a bonded neighbour is any atom within about 1.3 times the sum of the covalent radii, which at a saddle can be a mere contact. Energies count from the surface before the step, with any arriving gas far away. An imaginary wavenumber is from DFT's curvature along a direction that the optimiser's model gave, so its size is a lower limit. Stiff vibrations are the harmonic ones above 1300 cm⁻¹, of the atoms around the reacting bonds alone. Bader's charges are left out where their basins were doubtful, and on a slab with covalent bonds between like atoms, where their signs can mislead. Löwdin's are on another scale, and are too positive by the electrons that their orbitals miss, as their mean shows. A slab's gap and edges are those of the whole thin slab at its k-points, surface states and underside included, so they aren't the material's own. Those points omit Γ, so they can overstate even the slab's gap, and serve only to compare states. The dipole is the whole cell's, and is positive where its positive end is on top.", "in_order": [{"state": "the surface before the step", "is": "a minimum", "energy_eV": 0.0, "lengths_Å": {"Cl147–Ge10": 3.46, "Si146–Ge15": 4.87, "Si146–Cl147": 2.08}, "stiff_vibrations_per_cm": [2214, 2234], "bonded_neighbours_Å": {"Ge10": "Si26 2.37, Si22 2.37, Ge9 2.53", "Ge15": "Si31 2.36, Si27 2.37, Ge16 2.51", "Si146": "H149 1.48, H148 1.48, Cl147 2.08, Ge11 2.36", "Cl147": "Si146 2.08"}, "loewdin_charges_e": {"Ge10": 0.19, "Ge15": 0.18, "Si146": 0.68, "Cl147": -0.25, "mean of all atoms": 0.04}, "gap_eV": {"r²SCAN+rVV10": 0.92, "HSE06-D3(BJ)": 1.34}, "band_edges_from_the_vacuum_eV": {"r²SCAN+rVV10": {"highest_filled": -5.45, "lowest_empty": -4.53}, "HSE06-D3(BJ)": {"highest_filled": -5.62, "lowest_empty": -4.28}}, "dipole_e_Å": -0.2}, {"state": "the path's start", "is": "a minimum", "energy_eV": 0.02, "lengths_Å": {"Cl147–Ge10": 3.41, "Si146–Ge15": 4.32, "Si146–Cl147": 2.09}}, {"state": "the saddle", "is": "a saddle", "energy_eV": 0.75, "lengths_Å": {"Cl147–Ge10": 2.38, "Si146–Ge15": 2.76, "Si146–Cl147": 2.63}, "angles_deg": {"Si146–Cl147–Ge10": 113, "Cl147–Si146–Ge15": 155}, "imaginary_wavenumber_per_cm": 167, "stiff_vibrations_per_cm": [2181, 2233], "bonded_neighbours_Å": {"Ge10": "Si22 2.38, Si26 2.39, Cl147 2.38, Ge9 2.64", "Ge15": "Si27 2.43, Si31 2.46, Si146 2.76, Ge16 2.50", "Si146": "H149 1.48, H148 1.48, Ge11 2.41, Ge15 2.76, Cl147 2.63", "Cl147": "Ge10 2.38, Si146 2.63"}, "loewdin_charges_e": {"Ge10": 0.21, "Ge15": -0.15, "Si146": 0.52, "Cl147": -0.24, "mean of all atoms": 0.04}, "gap_eV": {"r²SCAN+rVV10": 0.79, "HSE06-D3(BJ)": 1.16}, "dipole_e_Å": -0.23}, {"state": "the path's end", "is": "a minimum", "energy_eV": 0.37, "lengths_Å": {"Cl147–Ge10": 2.22, "Si146–Ge15": 2.45, "Si146–Cl147": 4.02}, "stiff_vibrations_per_cm": [2187, 2219], "bonded_neighbours_Å": {"Ge10": "Cl147 2.22, Si22 2.39, Si26 2.40, Ge9 2.58", "Ge15": "Si27 2.40, Si31 2.43, Si146 2.45, Ge16 2.47", "Si146": "H149 1.48, H148 1.49, Ge11 2.44, Ge15 2.45", "Cl147": "Ge10 2.22"}, "loewdin_charges_e": {"Ge10": 0.24, "Ge15": -0.08, "Si146": 0.44, "Cl147": -0.3, "mean of all atoms": 0.04}, "gap_eV": {"r²SCAN+rVV10": 0.57, "HSE06-D3(BJ)": 0.91}, "dipole_e_Å": -0.34}]}, "structures": {"about": "Positions in Å of the reacting groups and the atoms that hold them, with the vacuum along +z. The slab is periodic in its plane, so two bonded atoms may be printed a cell apart. The minima and saddles are r²SCAN+rVV10's.", "the path's start": "Ge9 0.55 7.68 15.44; Ge10 2.95 7.69 14.62; Ge11 8.23 7.69 14.97; Ge15 8.15 11.51 15.41; Ge16 10.53 11.59 14.64; Si22 3.77 5.64 13.78; Si26 3.77 9.74 13.79; Si27 7.77 9.71 13.78; Si31 7.75 13.32 13.80; Si146 7.41 7.65 17.19; Cl147 5.33 7.47 17.05; H148 7.88 6.49 17.97; H149 7.67 8.91 17.93", "the saddle": "Ge9 0.67 7.70 15.52; Ge10 3.23 7.69 14.88; Ge11 8.13 7.80 14.92; Ge15 8.20 11.31 15.23; Ge16 10.61 11.56 14.63; Si22 3.76 5.65 13.76; Si26 3.79 9.73 13.76; Si27 7.82 9.67 13.48; Si31 7.69 13.29 13.87; Si146 6.82 9.20 16.38; Cl147 4.76 7.60 16.70; H148 6.86 9.38 17.85; H149 5.75 9.96 15.68", "the path's end": "Ge9 0.57 7.69 15.47; Ge10 3.10 7.67 14.96; Ge11 8.24 7.86 15.02; Ge15 8.29 11.34 15.04; Ge16 10.72 11.56 14.59; Si22 3.72 5.68 13.80; Si26 3.76 9.68 13.82; Si27 7.81 9.60 13.46; Si31 7.69 13.37 13.85; Si146 7.61 9.60 16.61; Cl147 4.14 7.59 16.92; H148 8.17 9.63 17.99; H149 6.13 9.72 16.64"}, "run_times": ["relaxations with the learned potential PET-MAD and D3(BJ) (149 atoms): 85 s on 8 vCPUs (AMD EPYC).", "r²SCAN+rVV10 relaxation in our DFT code, with the learned potential PET-MAD choosing the steps, 18 runs (149 to 151 atoms): 55 to 982 s each on 16 vCPUs (AMD EPYC, Intel Xeon).", "r²SCAN+rVV10 single point in our DFT code, with a search for lower electronic states, 22 runs (149 atoms): 93 to 1,629 s each on 16 vCPUs (AMD EPYC, Intel Xeon).", "search for the step's paths with the learned potential PET-MAD and D3(BJ) (149 atoms): 1,979 s on 16 vCPUs (Intel Xeon).", "r²SCAN+rVV10 search for saddles and their ends in our DFT code, with the learned potential PET-MAD choosing the steps, 2 runs (149 atoms): 1,080 to 1,551 s each on 16 vCPUs (AMD EPYC, Intel Xeon).", "rev-vdW-DF2 single point in our DFT code, with a search for lower electronic states, 2 runs (149 atoms): 77 to 99 s each on 16 vCPUs (AMD EPYC).", "RPBE single point in our DFT code, with a search for lower electronic states, 2 runs (149 atoms): 56 to 71 s each on 16 vCPUs (AMD EPYC).", "HSE06-D3(BJ) single point in our DFT code, with a search for lower electronic states (149 atoms): 25 s on one H100.", "rev-vdW-DF2 single points on 2 structures in our DFT code, with a search for lower electronic states, 2 runs (149 atoms): 227 to 346 s each on 16 vCPUs (AMD EPYC, Intel Xeon).", "RPBE single points on 2 structures in our DFT code, with a search for lower electronic states, 2 runs (149 atoms): 281 to 452 s each on 16 vCPUs (Intel Xeon).", "HSE06-D3(BJ) single points on 2 structures in our DFT code, with a search for lower electronic states (149 atoms): 3,206 s on 16 vCPUs (Intel Xeon).", "r²SCAN+rVV10 force constants by finite differences in our DFT code, 5 runs (149 atoms): 934 to 3,620 s each on 16 vCPUs (AMD EPYC, Intel Xeon).", "HSE06-D3(BJ) single points on 2 structures in our DFT code, with a search for lower electronic states (149 atoms): 45 s on one H100.", "search for the lowest product with the learned potential PET-MAD and D3(BJ) (149 atoms): 287 s on 16 vCPUs (Intel Xeon).", "HSE06-D3(BJ) single point in our DFT code, with a search for lower electronic states (149 atoms): 852 s on 16 vCPUs (Intel Xeon)."]}